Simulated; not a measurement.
{"formula": "Cs2Au2SeS", "space_group": "Amm2", "property": "Mössbauer parameters", "of": {"nucleus": "197Au"}, "method": {"name": "r²SCAN+rVV10", "program": "dft", "known_error": "Those of linear gold(I) were 11 to 38% too small, and those of square-planar gold(III) up to 1.9 mm/s off, most of all where the measured one is near zero."}, "notes": ["Spin–orbit coupling is left out, which can move the gradients at and beside Au. In our tests it moved some heavy elements' by next to nothing, and Bi's in Bi₂Se₃ by over half.", "The line was fitted to shifts from −1.47 to +2.45 mm/s, so one outside that range may be further off.", "The remaining notes are on the crystal's structure and ground state.", "The gap in r²SCAN+rVV10 is typically 20 to 30% too narrow, by our tests.", "With spin–orbit coupling a gap in r²SCAN+rVV10 is usually too narrow, so it needn't be nearer the real one than the gap without."], "values": {"sites": {"Au": {"isomer_shift_mm_per_s": null, "quadrupole_splitting_mm_per_s": -5.63, "Vzz_1e21_V_per_m2": -52.9, "asymmetry": 0.12, "Vzz_axis": "along its bonds to S and Se"}}}, "structure": {"cell": {"a": 6.732, "b": 7.015, "c": 8.53}, "sites": [["Cs", "2a", 0, 0, 0], ["Cs", "2b", 0.5, 0, 0.2503], ["Au", "4c", 0.257, 0, 0.6315], ["Se", "2a", 0, 0, 0.4307], ["S", "2b", 0.5, 0, 0.8241]], "relaxed_in": "r²SCAN+rVV10", "starting_structure": "a calculated one from the Open Quantum Materials Database"}, "ground_state": {"method": "r²SCAN+rVV10", "program": "dft", "energy_above_hull_meV_per_atom": 1, "magnetic_order": "none"}, "notes_on_the_results": {"notes": ["The parameters are for atoms at rest. Velocities are for the γ ray of 77.3 keV. The splitting has the sign of eQVzz, for the ground level's tabulated quadrupole moment Q of +547 mb (Stone, IAEA, INDC(NDS)-0833, 2021).", "At Au the isomer shift comes out as +3.20 mm/s.", "By Löwdin's projections in the DFT code, Au's d orbitals hold 9.66 electrons, and dxy + dx²−y² − (dxz + dyz)/2 − dz² is +0.23, with z along the axis of Vzz. These counts move charge from anions to cations, so they compare only between sites with like neighbours, and to about 0.03 electron. A positive imbalance makes Vzz more positive, but uneven p orbitals, which aren't counted, often outweigh it.", "The isomer shift is against a source in Pt, from the density at the nucleus by a straight line that is fitted to the measured shifts of 12 sites. It misses those by nearly a fifth of their range, so the shift isn't given as a value."]}, "run_times": {"this_property": ["r²SCAN+rVV10 single point with electric field gradients (6 atoms, 192 k-points): 42 s on 4 vCPUs (Intel Xeon).", "r²SCAN+rVV10 single point (6 atoms, 192 k-points): 32 s on 4 vCPUs (Intel Xeon).", "Together these used 4.9 vCPU-minutes."]}}